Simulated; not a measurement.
{"material": "amorphous SiO₂/largely crystalline HfO₂ with an oxide layer of 50% Ge and 50% Ho", "family": "dipole layers between amorphous silica and largely crystalline hafnia", "design": {"dopant": "Ho", "codopant": "Ge", "share": 50}, "added_cations_1e14_per_cm2": {"Ge": 3.63, "Ho": 3.63}, "method": "Learned potentials made this structure. NEP89 quenched the two films, and PET-MAD relaxed them, and then, with every mass set to 25 u, melted the middle of the stack at 5000 K, held it at 3200 K for 4.5 ps, cooled it to 1400 K in 9 ps and then to 100 K, and relaxed it. r²SCAN in our DFT code at 500 eV (PAW, Γ point, dipole correction) then relaxed it for up to 12 steps, towards 0.12 eV/Å. Atoms tagged 0 stayed where the potentials put them, and those tagged 2 moved as one body. The undoped stacks' and crystalline oxides' values were calculated beforehand in our DFT code, with the same PAW files. A threshold shift is the vacuum step of a blank, which is the same stack with a layer of HfO₂, less this stack's. The learned potential is poor for open 4f shells, so it melted Y in place of Ho, and only the DFT relaxation tells the two apart. There Ho is trivalent, with its 4f electrons held in the core, so their levels are left out of the gap.", "check_against_measurements": "This method missed its check: for six elements, differences between mean shifts were 0.32 V off, where 0.25 was allowed and predicting no change gives 0.44. That supports a large change's direction, and not its size. The other quantities are unchecked. No measured shift was compared for Ge. No measured shift was compared for Ho.", "limits": "There is no silicon channel, gate metal or fixed charge, and the layer was put at the interface by hand. The potentials have no explicit long-range electrostatics. PET-MAD's energies favour large dipoles more than r²SCAN's do, so it probably exaggerates differences between layers. The slab's free faces can set its gap. The melt's height is fixed by an assumed volume for each oxide, which the added thickness mostly repeats.", "note": "This is one small glass. Its step scatters from glass to glass by 0.6 to 1.2 V, depending on the layer, so only the mean of many is a prediction. A state's shares are as our DFT code divides it among the atoms, and another division would give other shares.", "caution": "Some of these results are doubtful; see the notes after them.", "zero_of_the_shifts": "The blank only adds HfO₂ to HfO₂, which should shift nothing, yet its vacuum step lies 0.26 ± 0.05 V from that of the stack with no layer, for an unknown cause. So the zero of these shifts is unsure by about that much, and those from the blank were mostly more negative than the measured ones. This layer's mean shift is negative from the blank and positive from the stack with no layer, so the calculation doesn't show which way it moves a threshold.", "threshold_shift_of_all_cells_V": {"mean": -0.225, "standard_error": 0.069, "cells": 126, "mean_from_the_stack_with_no_layer": 0.033}, "r2SCAN": {"vacuum_step_hafnia_less_silica_eV": -1.951, "slab_gap_eV": 3.307, "highest_filled_state_shares": {"Si": 0.03, "O": 0.95, "Hf": 0.0, "Ge": 0.0, "Ho": 0.02}, "lowest_empty_state_shares": {"Si": 0.0, "O": 0.57, "Hf": 0.06, "Ge": 0.33, "Ho": 0.04}, "threshold_shift_V": 1.099, "largest_force_left_eV_per_angstrom": 0.104, "dopants": {"Ge": {"effective_coordination_number": 3.68, "oxygen_bond_angstrom": 1.759, "share_of_its_oxygens_on_Si": 0.0, "share_of_its_oxygens_on_Hf": 0.42}, "Ho": {"effective_coordination_number": 5.0, "oxygen_bond_angstrom": 2.238, "share_of_its_oxygens_on_Si": 0.12, "share_of_its_oxygens_on_Hf": 0.56}}, "Si_O_Si_bridges": 48, "oxygens_on_one_Si": 1, "O_O_bonds": 0}, "structure_from_the_learned_potentials": {"cell_angstrom": [10.5, 10.5, 29.0], "elements": "Si O Si O O O O O O Si O O O O Si Si O Si O Si O O O O Si O Si Si O O Si O O Si Si Si O O O Si O Si O O O Si Si Si Si O O O O O O O O O O O Si Si O O Si O O Si O O O O O O O Hf Hf O O Hf O O O Hf O O Hf O Hf O O Hf O Hf O O Hf Hf O O Hf O O Hf O O O O Hf Hf Hf O O O O O Hf O Hf O O O O O O O O Hf Hf O O O Hf Hf Hf O O O O O O Hf Hf O O O O O O Ge O O Ho O Ge Ho O O Ho O O Ge Ho O Ge O", "tags": "0001010000110101000111100111100111110110010100100001100100011101111000111121211111212121212121111122121121212222111221222221121112212212122212221111111111111111111111", "positions_angstrom": [[9.522, 5.212, 6.319], [1.116, 10.161, 7.53], [8.882, 2.516, 6.312], [1.516, 9.864, 11.617], [2.77, 6.05, 5.487], [8.202, 2.966, 12.313], [8.828, 3.955, 5.535], [6.67, 3.954, 8.885], [2.35, 8.626, 5.605], [1.227, 9.735, 5.94], [0.468, 7.433, 12.314], [9.065, 5.492, 12.283], [7.623, 1.512, 6.045], [4.524, 8.377, 9.87], [9.323, 7.994, 6.259], [3.377, 4.432, 9.065], [2.025, 3.406, 5.224], [4.542, 7.228, 8.77], [2.175, 1.933, 7.275], [2.682, 0.38, 11.072], [8.544, 1.228, 10.388], [0.778, 1.871, 9.44], [2.371, 1.911, 11.51], [5.944, 7.46, 7.951], [6.15, 8.318, 6.571], [4.077, 10.28, 11.647], [9.435, 7.011, 11.856], [10.261, 8.057, 9.308], [2.781, 0.311, 9.439], [8.635, 5.38, 7.687], [1.447, 2.0, 5.818], [7.379, 9.462, 10.662], [6.156, 2.157, 10.821], [7.18, 9.132, 12.407], [9.245, 4.034, 11.627], [1.343, 2.855, 10.64], [1.71, 0.561, 5.097], [4.262, 3.117, 9.352], [5.738, 8.33, 12.21], [3.375, 7.465, 6.055], [9.518, 6.581, 5.476], [7.521, 1.68, 11.557], [7.717, 8.217, 6.151], [4.241, 5.767, 9.428], [3.365, 7.484, 7.68], [2.111, 4.739, 6.2], [1.585, 8.232, 11.444], [8.258, 4.146, 8.662], [6.875, 0.624, 7.211], [3.033, 4.495, 7.496], [9.944, 7.774, 7.765], [8.175, 4.658, 16.471], [0.231, 3.388, 11.687], [5.924, 9.937, 6.664], [8.842, 2.826, 7.91], [9.849, 9.575, 9.682], [4.935, 7.755, 5.6], [0.576, 4.932, 6.699], [10.242, 9.147, 5.57], [1.294, 7.892, 9.859], [8.391, 10.262, 9.684], [5.79, 2.666, 9.321], [5.98, 1.523, 8.204], [9.378, 7.054, 10.228], [4.398, 8.679, 11.441], [8.957, 4.244, 10.07], [6.958, 9.108, 14.142], [1.67, 0.915, 8.427], [10.326, 1.927, 5.94], [8.086, 10.448, 8.057], [2.065, 4.174, 9.993], [3.081, 7.829, 11.929], [6.446, 1.76, 17.996], [10.369, 6.217, 18.258], [1.466, 4.72, 23.899], [1.657, 10.305, 18.63], [8.471, 6.165, 22.368], [8.637, 7.603, 16.3], [8.477, 6.776, 20.017], [10.416, 7.616, 19.72], [8.59, 3.921, 20.054], [1.337, 1.101, 20.164], [6.714, 2.329, 21.893], [10.109, 2.542, 19.806], [1.46, 2.276, 23.836], [8.063, 2.135, 15.547], [3.215, 3.572, 23.475], [1.438, 6.329, 20.218], [6.716, 3.579, 23.479], [1.494, 3.567, 19.931], [4.969, 9.971, 23.895], [3.319, 2.407, 19.722], [10.213, 7.572, 21.878], [3.205, 7.656, 19.733], [8.495, 1.341, 20.178], [1.528, 8.872, 20.103], [6.647, 3.256, 16.519], [5.508, 10.468, 18.449], [6.719, 10.299, 22.082], [8.472, 9.977, 23.893], [6.784, 2.631, 19.854], [3.219, 5.043, 22.083], [1.255, 7.484, 15.759], [6.577, 7.778, 19.742], [10.216, 10.298, 22.071], [10.307, 5.219, 14.524], [3.214, 2.322, 21.887], [2.82, 5.171, 14.3], [4.969, 0.914, 22.373], [10.219, 8.826, 23.461], [1.467, 0.91, 22.36], [10.208, 2.326, 21.881], [3.426, 0.791, 18.435], [0.019, 8.882, 18.031], [4.892, 3.687, 19.983], [8.467, 2.284, 23.844], [4.969, 6.162, 22.372], [4.231, 7.609, 15.584], [3.221, 8.824, 23.465], [6.729, 7.577, 21.886], [3.223, 7.57, 21.882], [3.221, 10.295, 22.075], [4.963, 4.723, 23.903], [6.437, 6.678, 18.062], [4.771, 8.898, 19.629], [1.469, 7.529, 23.831], [5.16, 1.184, 20.254], [1.509, 4.906, 18.456], [8.554, 5.197, 18.378], [8.479, 7.533, 23.843], [6.718, 5.05, 22.089], [7.164, 9.464, 19.017], [8.467, 0.918, 22.367], [1.468, 6.157, 22.364], [4.884, 5.106, 18.466], [4.962, 2.28, 23.849], [3.251, 3.607, 18.03], [4.974, 7.53, 23.841], [8.468, 4.727, 23.9], [10.218, 5.044, 22.079], [4.924, 6.408, 20.232], [6.724, 8.827, 23.471], [10.215, 3.573, 23.471], [1.47, 9.971, 23.886], [0.646, 0.984, 17.379], [6.754, 4.152, 18.464], [8.448, 8.081, 12.509], [5.13, 4.672, 16.479], [2.515, 10.068, 15.544], [1.023, 0.533, 15.684], [7.221, 0.469, 12.632], [10.089, 3.655, 18.059], [6.624, 0.62, 14.87], [1.226, 2.092, 14.993], [1.357, 5.723, 14.988], [6.428, 7.847, 15.88], [5.254, 2.298, 15.319], [1.461, 4.625, 16.445], [9.924, 3.448, 15.727], [3.139, 6.185, 18.314], [10.245, 9.848, 15.321], [10.111, 8.41, 16.349], [3.388, 3.52, 15.629], [5.824, 9.844, 16.571], [2.871, 8.427, 16.117], [2.781, 8.706, 17.86]]}, "structure_after_r2SCAN": {"cell_angstrom": [10.5, 10.5, 29.0], "elements": "Si O Si O O O O O O Si O O O O Si Si O Si O Si O O O O Si O Si Si O O Si O O Si Si Si O O O Si O Si O O O Si Si Si Si O O O O O O O O O O O Si Si O O Si O O Si O O O O O O O Hf Hf O O Hf O O O Hf O O Hf O Hf O O Hf O Hf O O Hf Hf O O Hf O O Hf O O O O Hf Hf Hf O O O O O Hf O Hf O O O O O O O O Hf Hf O O O Hf Hf Hf O O O O O O Hf Hf O O O O O O Ge O O Ho O Ge Ho O O Ho O O Ge Ho O Ge O", "tags": "0001010000110101000111100111100111110110010100100001100100011101111000111121211111212121212121111122121121212222111221222221121112212212122212221111111111111111111111", "positions_angstrom": [[9.522, 5.212, 6.319], [1.116, 10.161, 7.53], [8.882, 2.516, 6.312], [1.553, 9.956, 11.581], [2.77, 6.05, 5.487], [8.198, 3.007, 12.269], [8.828, 3.955, 5.535], [6.67, 3.954, 8.885], [2.35, 8.626, 5.605], [1.227, 9.735, 5.94], [0.453, 7.606, 12.29], [9.281, 5.445, 12.355], [7.623, 1.512, 6.045], [4.6, 8.318, 9.941], [9.323, 7.994, 6.259], [3.368, 4.442, 9.06], [2.025, 3.406, 5.224], [4.542, 7.228, 8.77], [2.175, 1.933, 7.275], [2.741, 0.43, 11.024], [8.552, 1.256, 10.345], [0.78, 1.86, 9.439], [2.448, 1.962, 11.45], [5.944, 7.46, 7.951], [6.15, 8.318, 6.571], [4.125, 10.336, 11.595], [9.511, 6.97, 11.822], [10.313, 8.046, 9.299], [2.822, 0.33, 9.397], [8.635, 5.38, 7.687], [1.447, 2.0, 5.818], [7.409, 9.494, 10.669], [6.143, 2.174, 10.797], [7.278, 9.159, 12.386], [9.296, 4.02, 11.608], [1.367, 2.856, 10.611], [1.71, 0.561, 5.097], [4.245, 3.123, 9.335], [5.756, 8.513, 12.371], [3.375, 7.465, 6.055], [9.518, 6.581, 5.476], [7.523, 1.726, 11.503], [7.717, 8.217, 6.151], [4.236, 5.769, 9.425], [3.365, 7.484, 7.68], [2.111, 4.739, 6.2], [1.613, 8.329, 11.428], [8.258, 4.146, 8.662], [6.875, 0.624, 7.211], [3.033, 4.495, 7.496], [9.944, 7.774, 7.765], [9.07, 4.924, 16.365], [0.247, 3.31, 11.684], [5.924, 9.937, 6.664], [8.842, 2.826, 7.91], [9.854, 9.548, 9.698], [4.935, 7.755, 5.6], [0.576, 4.932, 6.699], [10.242, 9.147, 5.57], [1.359, 7.952, 9.845], [8.417, 10.274, 9.669], [5.772, 2.676, 9.301], [5.98, 1.523, 8.204], [9.51, 6.959, 10.194], [4.449, 8.732, 11.49], [8.975, 4.27, 10.068], [7.497, 9.24, 14.086], [1.67, 0.915, 8.427], [10.326, 1.927, 5.94], [8.086, 10.448, 8.057], [2.04, 4.199, 9.973], [3.096, 7.921, 11.981], [7.434, 1.97, 17.9], [11.327, 6.448, 18.126], [2.426, 4.911, 23.777], [2.608, 10.48, 18.508], [9.431, 6.356, 22.246], [9.365, 7.774, 16.279], [9.407, 6.932, 19.868], [11.366, 7.808, 19.618], [9.6, 4.033, 19.874], [2.355, 1.273, 20.082], [7.674, 2.52, 21.771], [11.108, 2.584, 19.539], [2.42, 2.468, 23.714], [8.986, 2.4, 15.41], [4.175, 3.763, 23.353], [2.385, 6.512, 20.092], [7.676, 3.77, 23.357], [2.418, 3.727, 19.75], [5.929, 10.162, 23.773], [4.258, 2.601, 19.6], [11.173, 7.763, 21.756], [4.158, 7.835, 19.639], [9.44, 1.508, 20.078], [2.465, 9.076, 19.992], [7.592, 3.464, 16.424], [6.468, 10.67, 18.401], [7.679, 10.49, 21.96], [9.432, 10.168, 23.771], [7.774, 2.849, 19.744], [4.179, 5.234, 21.961], [2.011, 7.787, 15.625], [7.514, 7.98, 19.621], [11.176, 10.489, 21.95], [11.309, 5.545, 14.225], [4.174, 2.513, 21.765], [3.841, 5.486, 14.212], [5.929, 1.105, 22.251], [11.179, 9.017, 23.339], [2.427, 1.102, 22.238], [11.168, 2.517, 21.759], [4.367, 0.985, 18.343], [0.91, 9.068, 17.938], [5.829, 3.877, 19.861], [9.427, 2.475, 23.723], [5.929, 6.352, 22.25], [4.894, 8.094, 15.352], [4.181, 9.015, 23.343], [7.689, 7.768, 21.764], [4.183, 7.762, 21.761], [4.181, 10.486, 21.953], [5.923, 4.914, 23.781], [7.155, 6.983, 17.924], [5.72, 9.104, 19.567], [2.429, 7.72, 23.709], [6.124, 1.39, 20.14], [2.437, 5.102, 18.308], [9.567, 5.348, 18.279], [9.439, 7.724, 23.722], [7.678, 5.241, 21.968], [8.122, 9.672, 18.946], [9.427, 1.109, 22.245], [2.428, 6.348, 22.242], [5.826, 5.321, 18.38], [5.922, 2.47, 23.727], [4.19, 3.808, 17.87], [5.934, 7.721, 23.72], [9.428, 4.918, 23.778], [11.178, 5.235, 21.957], [5.87, 6.588, 20.136], [7.684, 9.018, 23.349], [11.175, 3.764, 23.349], [2.43, 10.162, 23.764], [1.198, 1.283, 17.717], [7.706, 4.41, 18.376], [8.327, 7.871, 12.345], [6.092, 4.942, 16.351], [2.876, 10.401, 16.149], [1.377, 0.884, 15.953], [7.283, 0.55, 12.602], [11.053, 3.904, 17.86], [7.514, 0.795, 14.844], [1.75, 2.296, 15.103], [2.329, 6.019, 14.806], [7.088, 8.016, 15.808], [6.17, 2.489, 15.298], [2.378, 4.931, 16.265], [10.768, 3.886, 15.484], [4.078, 6.365, 18.209], [10.715, 10.157, 15.454], [10.826, 8.599, 16.32], [4.408, 3.858, 15.576], [6.732, 10.042, 16.52], [3.544, 8.726, 16.105], [3.744, 8.837, 17.841]]}, "notes_on_the_results": {"known_limit": "Where our DFT code holds a lanthanide's 4f shell in the core, it uses pslibrary's PAW files with an added f projector. That projector was set by agreement with VASP, so a repeat in VASP isn't wholly independent. "}, "run_times": ["melt and quench of 2 cells with the learned potential PET-MAD, 64 runs (166 atoms): 2,345 to 5,804 s each on 4 vCPUs (AMD EPYC, Intel Xeon).", "r²SCAN relaxation in our DFT code, 127 runs (166 atoms): 104 to 1,293 s each on 16 vCPUs (AMD EPYC, Intel Xeon).", "HSE06 single point in our DFT code, 4 runs (166 atoms): 643 to 992 s each on 16 vCPUs (AMD EPYC)."]}